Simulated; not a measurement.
{"material": "LaIr₂ on ZnO(000-1)", "family": "contacts to zinc oxide and gallium oxide", "design": {"semiconductor": "ZnO", "face": "(000-1)", "contact": "LaIr2"}, "name": "LaIr₂ on ZnO(000-1)", "semiconductor": "ZnO", "semiconductor_face": "(000-1)", "contact": "LaIr2", "contact_structure": "relaxed from COD 2310884", "contact_space_group": "Fd-3m", "spin": "none, so any magnetic order is left out", "terminating_element": null, "segregated_element": null, "method": "Periodic cells of alternating semiconductor and contact, each with two interfaces and its own orientation of the contact, which takes the strain. The learned potential PET-MAD chose each cell's endings and arrangement. Our DFT code then relaxed all but the semiconductor's middle in r²SCAN (PAW, 480 eV). A barrier joins r²SCAN's Fermi level to the bulk's HSE06 band edges through the electrostatic potential in that middle, with spin–orbit coupling in the valence edge. It is the named face's, and the interface energy is the mean of that face's and the opposite one's. The interface energy is against the bulk semiconductor and the strained contact, whose strain energy is the learned potential's, at the chemical potentials given, which are in the middle of any range that is left free, and against the pure element for any added atoms. That with no reservoir has each cell at the potentials that favour it least, of those that the two crystals allow. A relaxation has settled once its forces are under 0.12 eV/Å and the next step promises under 0.03 eV, or once they are under 0.35 eV/Å and two steps have gained under 0.03 eV.", "check_against_measurements": {"summary": "This method failed its comparison with measurements on such contacts. Against published electron barriers of 28 contacts on ZnO and β-Ga₂O₃, it was 0.57 eV off (root mean square), and 0.28 eV too low on average. The difference between two contacts was 0.75 eV off, which is worse than the 0.25 eV of predicting none, as it makes barriers vary with the metal far more than measured ones do. Compounds and interface energies are unchecked. That comparison came before the search was made to favour stoichiometric faces, and a rerun of most of its cases was still worse than predicting none. The calculated gaps of ZnO and β-Ga₂O₃ are only 2.50 and 4.19 eV, against a measured 3.35 (as quoted in Allen's thesis, University of Canterbury, 2008) and 4.88 (as quoted by Mock et al., Physical Review B 96, 245205, 2017), so hole barriers are probably too low. So these values are this method's, and aren't known to be a real contact's.", "properties": {}}, "notes": ["on this polar face the barrier is rough, as the potential's slope in the semiconductor's middle is followed in a straight line to the face", "every interface is clean and at 0 K; the search lets the outer 3 to 4 Å of each crystal mix, which for a reactive metal can take up most or all of the contact, as that may be only 11 Å thick", "the search is short and can miss the lowest arrangement, and the barriers have no image lowering or band bending", "the k-mesh is shifted to leave out the zone's centre, so states at a band's very edge aren't sampled; a negative barrier means that the Fermi level lies in the band, and its size is rough", "VASP supplied the band edges' small steps from the k-mesh to the true extrema, and the spin–orbit shift", "in choosing the cells, any more or less O than a stoichiometric face has was priced at whichever end of the semiconductor's range of chemical potentials favours it least", "the search could add or remove outer atoms, so the element that meets the contact needn't be the one that usually ends this face"], "caution": "Some of these results are doubtful; see the notes after them.", "electron_barrier_eV": -0.44, "hole_barrier_eV": 2.94, "hse06_band_gap_eV": 2.5, "interface_energy_J_per_m2": -2.39, "interface_energy_with_no_reservoir_J_per_m2": 0.43, "values_are": "means over the cells", "cells_without_a_result": 0, "barrier_standard_error_eV": 0.27, "barrier_standard_error_is": "from the 0.27 eV by which such a contact's cells usually scatter", "chemical_potentials_against_the_elements_eV": {"Zn": -1.64, "O": -1.64, "La": -1.18, "Ir": -0.59}, "cells": [{"contact_face": "(111)", "contact_strains_percent": [3.0, 3.0], "area_angstrom2": 27.3, "formula": "Ir12La10O26Zn23", "electron_barrier_eV": -0.44, "hole_barrier_eV": 2.94, "interface_energy_J_per_m2": -2.39, "rough_electron_barrier_at_the_opposite_face_eV": 0.18, "depth_of_the_deepest_atom_whose_bonding_differs_from_the_bulks_angstrom": 5.3, "k_mesh": [6, 6, 1], "largest_force_eV_per_angstrom": 0.149, "relaxation_settled": true, "thickest_mixed_layer_angstrom": 2.7, "contact_atoms": 22, "contact_atoms_over_3.6_angstrom_from_the_semiconductors": 15, "structure_from_the_learned_potential": {"lattice_angstrom": [[4.858, 2.805, 0.0], [-4.858, 2.805, 0.0], [-0.868, -3.209, 39.137]], "species": ["Ir", "Ir", "Ir", "La", "Ir", "La", "O", "O", "La", "O", "La", "O", "Zn", "O", "Zn", "Zn", "Zn", "Zn", "Zn", "O", "O", "O", "Zn", "Zn", "Zn", "O", "O", "O", "Zn", "Zn", "Zn", "O", "O", "O", "Zn", "Zn", "Zn", "O", "O", "O", "Zn", "Zn", "Zn", "O", "O", "O", "Zn", "Zn", "Zn", "O", "O", "O", "Zn", "Zn", "O", "O", "O", "La", "La", "Ir", "Ir", "Ir", "La", "Ir", "La", "Ir", "Ir", "Ir", "La", "Ir", "La"], "cartesian_positions_angstrom": [[1.708, 1.879, -16.107], [-0.669, 3.228, -16.045], [1.684, 4.536, -15.924], [4.131, 3.194, -14.206], [-2.406, 3.237, -14.05], [0.859, 3.066, -12.999], [-1.926, 4.805, -12.521], [-0.297, 1.487, -11.697], [-2.201, 2.819, -11.278], [0.819, 4.295, -10.972], [4.281, 2.848, -9.802], [-2.307, 4.206, -9.367], [1.243, 1.923, -7.94], [0.369, 5.713, -7.628], [-1.165, 2.852, -8.117], [1.74, 4.299, -7.59], [-1.63, 2.804, -5.621], [-0.017, 0.014, -5.606], [1.616, 2.787, -5.496], [1.609, 0.928, -4.911], [-1.608, 0.931, -4.921], [-0.02, 3.756, -4.935], [1.619, 0.935, -2.929], [-1.619, 0.935, -2.929], [0.0, 3.74, -2.929], [-1.619, 2.805, -2.296], [0.0, 0.0, -2.296], [1.619, 2.805, -2.296], [-1.619, 2.805, -0.316], [0.0, 0.0, -0.316], [1.619, 2.805, -0.316], [1.619, 0.935, 0.316], [-1.619, 0.935, 0.316], [0.0, 3.74, 0.316], [1.619, 0.935, 2.296], [-1.619, 0.935, 2.296], [0.0, 3.74, 2.296], [-1.619, 2.805, 2.929], [0.0, 0.0, 2.929], [1.619, 2.805, 2.929], [-1.621, 2.8, 4.874], [-0.001, -0.004, 4.921], [1.618, 2.801, 4.89], [1.637, 0.935, 5.546], [-1.633, 0.946, 5.547], [-0.008, 3.718, 5.546], [-0.04, 3.65, 7.496], [-3.15, 3.74, 7.497], [-1.673, 1.001, 7.498], [-0.001, 5.603, 7.921], [1.618, 2.798, 8.19], [-1.62, 2.798, 8.375], [-0.001, 5.594, 9.787], [1.618, 2.79, 10.156], [1.213, 1.057, 10.902], [3.322, 3.303, 10.904], [0.324, 4.01, 10.905], [-1.619, 2.79, 10.932], [-0.002, 5.593, 12.806], [2.414, 1.449, 14.452], [-2.436, 1.376, 14.448], [0.063, 2.797, 14.455], [0.022, 0.022, 16.101], [-1.593, 2.823, 16.526], [1.646, 2.832, 17.163], [-0.796, 1.428, 18.737], [-0.794, 4.206, 18.731], [-3.21, 2.817, 18.744], [1.631, 2.781, 20.447], [-4.863, 2.776, 20.872], [-1.602, 2.782, 21.482]]}, "structure_relaxed_in_r2scan": {"lattice_angstrom": [[4.858, 2.805, 0.0], [-4.858, 2.805, 0.0], [-0.939, -3.164, 39.072]], "species": ["Ir", "Ir", "Ir", "La", "Ir", "La", "O", "O", "La", "O", "La", "O", "Zn", "O", "Zn", "Zn", "Zn", "Zn", "Zn", "O", "O", "O", "Zn", "Zn", "Zn", "O", "O", "O", "Zn", "Zn", "Zn", "O", "O", "O", "Zn", "Zn", "Zn", "O", "O", "O", "Zn", "Zn", "Zn", "O", "O", "O", "Zn", "Zn", "Zn", "O", "O", "O", "Zn", "Zn", "O", "O", "O", "La", "La", "Ir", "Ir", "Ir", "La", "Ir", "La", "Ir", "Ir", "Ir", "La", "Ir", "La"], "cartesian_positions_angstrom": [[1.824, 1.754, -16.132], [-0.608, 3.161, -16.035], [1.787, 4.493, -15.938], [4.242, 3.166, -14.219], [-2.334, 3.207, -13.998], [0.975, 3.054, -12.985], [-1.803, 4.833, -12.494], [-0.209, 1.461, -11.799], [-2.075, 2.825, -11.253], [0.956, 4.288, -10.977], [4.336, 2.803, -9.843], [-2.327, 4.221, -9.311], [1.14, 2.035, -8.047], [0.316, 5.766, -7.636], [-1.188, 2.875, -8.154], [1.689, 4.38, -7.448], [-1.661, 2.798, -5.637], [-0.053, 0.03, -5.616], [1.594, 2.78, -5.515], [1.579, 0.934, -4.901], [-1.635, 0.925, -4.893], [-0.056, 3.755, -4.934], [1.619, 0.935, -2.929], [-1.619, 0.935, -2.929], [0.0, 3.74, -2.929], [-1.619, 2.805, -2.296], [0.0, 0.0, -2.296], [1.619, 2.805, -2.296], [-1.619, 2.805, -0.316], [0.0, 0.0, -0.316], [1.619, 2.805, -0.316], [1.619, 0.935, 0.316], [-1.619, 0.935, 0.316], [0.0, 3.74, 0.316], [1.619, 0.935, 2.296], [-1.619, 0.935, 2.296], [0.0, 3.74, 2.296], [-1.619, 2.805, 2.929], [0.0, 0.0, 2.929], [1.619, 2.805, 2.929], [-1.618, 2.802, 4.879], [0.002, -0.003, 4.929], [1.621, 2.802, 4.895], [1.641, 0.935, 5.55], [-1.631, 0.947, 5.55], [-0.005, 3.717, 5.55], [-0.036, 3.651, 7.512], [-3.142, 3.744, 7.512], [-1.669, 1.007, 7.512], [0.004, 5.606, 7.929], [1.623, 2.8, 8.197], [-1.616, 2.8, 8.385], [0.006, 5.604, 9.793], [1.625, 2.8, 10.181], [1.219, 1.06, 10.901], [3.336, 3.317, 10.9], [0.322, 4.022, 10.9], [-1.613, 2.8, 10.989], [0.007, 5.606, 12.84], [2.419, 1.434, 14.442], [-2.429, 1.373, 14.44], [0.026, 2.817, 14.426], [0.021, 0.016, 16.072], [-1.605, 2.813, 16.526], [1.657, 2.837, 17.104], [-0.755, 1.411, 18.694], [-0.783, 4.205, 18.706], [-3.215, 2.835, 18.704], [1.634, 2.749, 20.351], [-4.867, 2.738, 20.88], [-1.587, 2.747, 21.416]]}}], "notes_on_the_results": {"notes": ["in cell 1 the two interfaces together hold much more O than the semiconductor's formula gives, as the search could add and remove atoms; a real contact with less O to draw on could have another barrier", "at electron barriers under 0.37 eV the Fermi level is inside r²SCAN's own conduction band, whose electrons may hold the barrier up", "in its cell the two crystals have mixed, so the interface isn't abrupt: the barrier there is that of the mixed layer found, and not of the contact's own crystal and face, and the interface energy includes the heat of that reaction, as far as this thin cell and short search let it go", "the search could add or remove atoms at the chemical potentials given, as if from a reservoir, and the interface energy includes what that gained; had the two crystals been their only source, with pure elements left over, the same cells would give 0.43 J/m², or less if those elements reacted in turn"]}, "run_times": ["structure search with the learned potential PET-MAD (71 atoms): 363 s on 16 vCPUs (Intel Xeon).", "r²SCAN relaxation in our DFT code (71 atoms): 271 s on 16 vCPUs (Intel Xeon).", "r²SCAN single point in our DFT code (71 atoms): 355 s on 16 vCPUs (Intel Xeon)."]}